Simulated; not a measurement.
{"material": "amorphous Al₇₂B₂₃Ca₅ oxide", "family": "silicate glasses and oxynitrides", "design": {"base": "Al", "second": "Ca", "second_percent": 5, "third": "B", "third_percent": 23, "fourth": null, "fourth_percent": 0, "nitrogen": 0}, "nominal_atomic_percent": {"Al": 29.09, "B": 9.29, "Ca": 2.02, "O": 59.6}, "method": "One cell of this glass, which learned potentials quenched from the melt and DFT then relaxed. One cell's values scatter about the glass's. Springs kept the hot anions from pairing. So fast a quench leaves more disorder than a real glass has, and the composition may really crystallise or unmix. VASP then calculated the cells in r²SCAN+rVV10 at one k-point, without spin. A cell counts as relaxed if no force is over 0.15 eV/Å. A learned potential proposes how the ions follow a strain or a field, and directions in which it slides are pinned. That can leave one cell's modulus a fifth too high. The moduli are Voigt's averages, an upper bound. Neighbours are counted within 1.32 times the cation's usual distance to its three nearest anions, and their means are over the cations. The mean bond length averages each kind of bond's median. The formation energy is from the elements' crystals and molecules, whose runs had their own cutoff and k-meshes, with no correction. The electrons' responses are plain r²SCAN's. The spectrum is of independent electrons on a finer mesh, with the empty bands raised by HSE06's shift. Tauc's line is fitted where α is 30,000 to 200,000 per cm, and no gap is given where it ends well below the cells' lowest transitions. The index is at 633 nm, from ε∞ in a finite field, with that spectrum's dispersion.", "check_against_measurements": {"summary": "Against measurements on dense films and bulk glasses of oxides and oxynitrides, this method's mean error, and its root-mean-square error in a change, were: density 1% low and 5% (45 cases); Young's modulus 18% low and 21% (29 cases); index 1% high and 3% (34 cases); dielectric constant κ 3% low and 37% (76 cases); Tauc gap 13% low and 23% (31 cases, and 1 with no value). Over amorphous materials of all sorts, they were 1% high and 2% for 50 bond lengths, and 1% high and 13% for 53 coordination numbers. No formation energy or thermal conductivity was compared.", "properties": {"density": {"bar": "met", "least_change_taken_as_resolved": "12%"}, "Young's modulus": {"bar": "missed, with an error in a change of 21% (23% among films), against a bar of 11% and 64% for predicting no change", "least_change_taken_as_resolved": "26%"}, "refractive index": {"bar": "missed, with an error in a change of 4.1% among films, against a bar of 3.5% and 19% for predicting no change", "least_change_taken_as_resolved": "7%"}, "dielectric constant κ": {"bar": "missed, with an error in a change of 37% (45% among films), against a bar of 15% and 90% for predicting no change", "least_change_taken_as_resolved": "45%"}, "Tauc gap": {"bar": "missed, with an error in a change of 23%, against a bar of 9% and 39% for predicting no change", "least_change_taken_as_resolved": "26%"}, "mean bond length": {"bar": "missed, with an error in a change of 2.7% among films, against a bar of 2% and 22% for predicting no change", "least_change_taken_as_resolved": "4%"}, "mean coordination number": {"bar": "missed, with an error in a change of 13% (15% among films), against a bar of 10% and 69% for predicting no change", "least_change_taken_as_resolved": "17%"}}}, "atoms_in_the_cell": {"Al": 29, "B": 9, "Ca": 2, "O": 59}, "density_g_per_cm3": 2.84, "youngs_modulus_gpa": 112.992, "mean_coordination": 4.425, "mean_bond_length_angstrom": 1.791, "formation_energy_ev_per_atom": -3.067, "bulk_modulus_gpa": 89.486, "shear_modulus_gpa": 43.811, "failures": [], "structure_from_the_learned_potential": {"cubic_cell_side_angstrom": 10.391, "positions_angstrom": {"Al": [[8.222, 2.205, 1.565], [5.536, 2.119, 2.269], [3.227, 7.941, 3.479], [8.123, 1.887, 7.214], [0.789, 2.597, 1.719], [4.556, 4.324, 8.534], [7.839, 4.617, 5.99], [8.585, 8.651, 3.265], [9.717, 4.964, 0.832], [6.074, 7.58, 1.587], [8.6, 5.762, 8.343], [5.259, 0.35, 7.071], [1.915, 4.161, 9.324], [5.418, 8.405, 9.329], [9.459, 0.333, 9.491], [1.344, 9.455, 1.177], [3.759, 5.742, 5.757], [1.424, 5.004, 3.577], [7.255, 4.781, 3.217], [3.384, 8.524, 6.189], [4.095, 9.697, 1.638], [7.193, 10.058, 0.755], [4.457, 0.829, 4.511], [9.385, 10.204, 5.652], [6.643, 5.419, 0.225], [0.543, 8.756, 8.113], [5.58, 3.317, 5.621], [3.061, 9.591, 9.044], [9.698, 2.602, 4.433]], "B": [[3.026, 6.824, 8.528], [0.495, 6.497, 9.073], [1.49, 6.598, 1.745], [9.333, 6.093, 3.527], [9.856, 0.426, 2.11], [3.364, 2.847, 0.261], [0.168, 3.764, 7.008], [1.796, 10.174, 4.725], [7.277, 9.651, 8.194]], "Ca": [[6.698, 7.674, 5.602], [2.487, 2.76, 5.913]], "O": [[8.902, 5.408, 2.381], [9.65, 3.186, 0.962], [0.306, 3.153, 5.822], [2.211, 9.369, 7.5], [0.481, 9.659, 9.679], [0.508, 5.284, 9.68], [8.353, 5.355, 10.079], [8.345, 6.988, 3.937], [7.879, 9.775, 9.424], [9.962, 9.442, 2.468], [3.524, 3.041, 9.264], [4.666, 8.112, 2.426], [8.129, 9.356, 4.783], [0.508, 0.091, 4.844], [5.178, 2.48, 4.062], [8.832, 1.488, 5.666], [8.96, 0.541, 0.852], [0.921, 5.328, 1.683], [4.479, 4.379, 6.733], [6.386, 5.844, 1.974], [0.094, 5.993, 4.169], [9.754, 7.116, 8.621], [7.445, 8.699, 1.924], [0.839, 3.255, 3.348], [1.977, 3.15, 0.481], [9.211, 1.482, 2.965], [4.704, 1.786, 6.292], [6.153, 7.077, 10.235], [4.215, 2.66, 1.225], [3.19, 5.463, 9.004], [2.357, 6.54, 2.835], [9.147, 1.756, 8.59], [3.711, 7.859, 9.263], [6.301, 4.896, 4.83], [7.026, 0.409, 7.414], [2.255, 8.835, 4.884], [2.538, 9.288, 2.51], [7.021, 3.179, 6.716], [6.72, 1.286, 1.171], [9.39, 4.458, 7.3], [7.533, 6.056, 6.997], [6.558, 8.54, 7.897], [2.707, 0.819, 4.691], [5.533, 9.396, 0.44], [3.414, 6.927, 7.122], [2.629, 4.784, 4.869], [6.994, 3.341, 2.236], [8.539, 3.996, 4.46], [4.197, 7.241, 4.916], [4.631, 10.102, 8.522], [4.819, 0.459, 2.795], [2.877, 10.097, 0.285], [1.291, 3.668, 7.79], [4.777, 9.687, 5.727], [9.637, 9.536, 7.257], [0.78, 0.838, 1.654], [1.149, 7.618, 0.959], [5.934, 4.39, 9.473], [1.567, 7.174, 8.576]]}}, "structure_relaxed_by_dft": {"cubic_cell_side_angstrom": 10.364, "positions_angstrom": {"Al": [[8.198, 2.199, 1.561], [5.53, 2.108, 2.274], [3.228, 7.916, 3.479], [8.097, 1.894, 7.194], [0.79, 2.594, 1.717], [4.55, 4.288, 8.514], [7.806, 4.629, 5.972], [8.565, 8.617, 3.25], [9.689, 4.953, 0.826], [6.05, 7.567, 1.562], [8.563, 5.769, 8.321], [5.244, 0.353, 7.066], [1.913, 4.151, 9.308], [5.391, 8.39, 9.297], [9.448, 0.346, 9.468], [1.342, 9.43, 1.193], [3.778, 5.723, 5.738], [1.435, 4.994, 3.569], [7.222, 4.783, 3.209], [3.379, 8.495, 6.18], [4.087, 9.675, 1.64], [7.186, 10.025, 0.746], [4.454, 0.828, 4.509], [9.344, 10.186, 5.62], [6.62, 5.396, 0.223], [0.524, 8.726, 8.07], [5.558, 3.31, 5.605], [3.024, 9.574, 9.029], [9.665, 2.608, 4.419]], "B": [[3.021, 6.8, 8.508], [0.491, 6.48, 9.053], [1.498, 6.578, 1.73], [9.311, 6.068, 3.534], [9.836, 0.423, 2.107], [3.362, 2.812, 0.259], [0.16, 3.764, 6.994], [1.788, 10.134, 4.708], [7.273, 9.629, 8.162]], "Ca": [[6.656, 7.676, 5.575], [2.47, 2.752, 5.894]], "O": [[8.878, 5.407, 2.369], [9.624, 3.178, 0.963], [0.297, 3.143, 5.81], [2.197, 9.338, 7.473], [0.497, 9.644, 9.635], [0.508, 5.27, 9.669], [8.33, 5.354, 10.055], [8.318, 6.962, 3.951], [7.873, 9.758, 9.396], [9.95, 9.402, 2.457], [3.52, 3.003, 9.231], [4.657, 8.09, 2.425], [8.089, 9.348, 4.748], [0.496, 0.076, 4.819], [5.165, 2.482, 4.053], [8.798, 1.495, 5.644], [8.946, 0.536, 0.852], [0.919, 5.307, 1.686], [4.468, 4.362, 6.722], [6.36, 5.833, 1.963], [0.11, 5.984, 4.166], [9.722, 7.117, 8.61], [7.439, 8.661, 1.903], [0.834, 3.251, 3.346], [1.976, 3.135, 0.48], [9.186, 1.482, 2.964], [4.688, 1.783, 6.279], [6.12, 7.043, 10.185], [4.211, 2.633, 1.227], [3.195, 5.437, 8.996], [2.363, 6.52, 2.824], [9.136, 1.768, 8.56], [3.681, 7.847, 9.251], [6.265, 4.893, 4.818], [7.009, 0.422, 7.392], [2.245, 8.79, 4.876], [2.532, 9.267, 2.522], [7.001, 3.182, 6.692], [6.704, 1.274, 1.171], [9.358, 4.472, 7.28], [7.495, 6.064, 6.977], [6.535, 8.526, 7.871], [2.702, 0.806, 4.684], [5.525, 9.357, 0.447], [3.44, 6.903, 7.109], [2.637, 4.768, 4.855], [6.98, 3.332, 2.239], [8.517, 4.017, 4.447], [4.201, 7.224, 4.901], [4.603, 10.076, 8.51], [4.822, 0.45, 2.8], [2.874, 10.079, 0.298], [1.289, 3.67, 7.774], [4.765, 9.66, 5.721], [9.588, 9.506, 7.219], [0.79, 0.838, 1.65], [1.158, 7.598, 0.936], [5.935, 4.34, 9.45], [1.562, 7.134, 8.518]]}}, "run_times": ["melt and quench on the learned potential PET-MAD-S 1.6 (with VASP's single points, to correct its pressure), 6 runs (99 atoms): 5,224 to 6,038 s each on 4 vCPUs (AMD EPYC).", "r²SCAN+rVV10 relaxation in VASP, 6 runs (99 atoms): 237 to 1,113 s each on 16 vCPUs (AMD EPYC, Intel Xeon).", "r²SCAN response to a field in VASP, 4 runs (99 atoms): 608 to 1,198 s each on 16 vCPUs (AMD EPYC, Intel Xeon).", "r²SCAN+rVV10 force constants in VASP, 4 runs (99 atoms): 351 to 543 s each on 16 vCPUs (AMD EPYC).", "r²SCAN+rVV10 elastic constants in VASP, 6 runs (99 atoms): 620 to 1,027 s each on 16 vCPUs (AMD EPYC, Intel Xeon).", "HSE06 levels in VASP, 4 runs (99 atoms): 94 to 122 s each on 16 vCPUs (AMD EPYC, Intel Xeon).", "r²SCAN optical spectrum in VASP, 4 runs (99 atoms): 240 to 527 s each on 16 vCPUs (AMD EPYC, Intel Xeon)."]}